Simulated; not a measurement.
{"formula": "MgAgAs", "space_group": "Pnma", "property": "plasma frequency and Fermi velocity", "method": {"name": "r²SCAN", "program": "The DFT code and BoltzTraP2 26.3.1", "known_error": "In our tests on 28 metals, its plasma frequencies missed the measured ones by 13% in the median and were mostly too high, most of all in the magnets Fe and FeSn, at 1.7 and 2.6 times the measured."}, "caution": "Some of these results are doubtful; see the notes after them.", "structure": {"cell": {"a": 7.028, "b": 4.083, "c": 7.948}, "sites": [["Mg", "4c", 0.049, 0.25, 0.1785], ["Ag", "4c", 0.1221, 0.25, 0.5576], ["As", "4c", 0.2257, 0.25, 0.8745]], "relaxed_in": "r²SCAN", "starting_structure": "a calculated one from the Open Quantum Materials Database"}, "values": {"plasma_frequency_eV": null, "rms_fermi_velocity_1e5_m_per_s": null, "resistivity_times_mean_free_path_1e-16_ohm_m2": null}, "ground_state": {"method": "r²SCAN", "program": "dft", "energy_above_hull_meV_per_atom": 100, "magnetic_order": "none"}, "notes_on_the_results": {"notes": ["The sums over the Fermi surface are at 300 K, without spin–orbit coupling. The plasma frequency is Drude's, unscreened. All electrons are taken to have one mean free path λ, which isn't calculated. Correlations that make electrons heavier are left out. The figures below failed a check, so they are only a guide, and aren't given as values.", "The plasma frequency is 0.60 eV along b, 0.27 along a and 0.18 along c, with a root mean square of 0.39. The root-mean-square velocity is 3.96 × 10⁵ m/s. On their own k-mesh, these sums have 0.007 states per eV and atom at the Fermi level.", "The resistivity times λ is 630 × 10⁻¹⁶ Ω m² along b, 3400 along a and 6400 along c, with a harmonic mean of 1500. A product of over 999 isn't given as a value, since it is only rough, and the k-mesh's noise can make it far too low.", "With under 0.02 states per eV and atom at the Fermi level the sums are unsure, since the k-meshes may miss or misjudge such small pockets of carriers. The valence and conduction bands overlap by next to nothing, if at all, so the number of carriers depends strongly on the temperature.", "A plasma frequency under 0.2 eV may be mostly the k-mesh's noise.", "These figures fail our check of the slopes at some points, where the interpolated ones are about 7% too shallow.", "The remaining notes are on the crystal's structure and ground state.", "The ground state's bands, in r²SCAN, touch or overlap only slightly, and that functional can close a real gap."]}, "run_times": {"this_property": ["r²SCAN single point with band energies, 28 runs (12 atoms, 192 k-points): from 11 s (bands at 69 k-points) to 78 s (bands at 1,389 k-points) on 16 vCPUs, summing to 17 min.", "BoltzTraP2, band interpolation and Boltzmann transport, 5 runs (12 atoms, 4 bands): from 2 s (69 irreducible k-points) to 35 s (2,754 irreducible k-points) on 4 vCPUs (Intel Xeon), summing to 48 s.", "BoltzTraP2, band interpolation and Boltzmann transport, 2 runs (12 atoms, 4 bands): 4.1 min (7,296 irreducible k-points) and 19 min (15,283 irreducible k-points) on 32 vCPUs (AMD EPYC).", "Together these used 17 vCPU-hours."]}}